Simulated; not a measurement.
{"material": "amorphous Fe₄₅Co₂₈B₁₅Zr₁₂", "nominal_atomic_percent": {"B": 15.0, "Co": 28.0, "Fe": 45.0, "Zr": 12.0}, "how_its_cells_were_made": "The learned potential PET-OMat-S 1.0 cooled 4 melts of about 100 atoms (starting temperature 2900 to 3300 K) at 81 to 91 K/ps, with its pressure corrected to DFT's, to 45% of their starting temperature, and then to 300 K in a few ps. VASP, in r²SCAN at one k-point, with collinear spin from a ferromagnetic start, then relaxed each glass's atoms and volume at 0 K. So fast a quench leaves more disorder than a real glass has, and the composition may really crystallise or unmix.", "cell": "Number 1 of 4. One cell's values scatter about the glass's.", "atoms_in_the_cell": {"B": 15, "Co": 27, "Fe": 44, "Zr": 12}, "structure": {"method": "A learned potential's quench, relaxed in r²SCAN by VASP.", "cubic_cell_side_angstrom": 10.523, "positions_angstrom": {"B": [[0.62, 0.54, 2.06], [9.86, 0.87, 9.26], [8.95, 4.83, 5.78], [4.0, 2.75, 5.06], [5.29, 3.53, 7.72], [1.07, 9.97, 3.4], [9.53, 1.3, 5.05], [7.03, 6.95, 7.36], [7.88, 1.35, 4.51], [6.1, 7.41, 1.23], [4.78, 9.09, 4.85], [5.02, 1.84, 2.39], [4.11, 0.06, 7.7], [2.03, 3.63, 10.31], [1.2, 3.39, 6.95]], "Co": [[0.46, 2.61, 9.45], [6.99, 5.9, 2.38], [5.73, 1.81, 4.49], [2.09, 2.85, 5.36], [6.41, 4.25, 9.19], [4.74, 10.43, 3.18], [8.02, 0.53, 8.41], [3.45, 1.96, 0.25], [10.36, 3.99, 1.08], [9.13, 7.45, 9.46], [9.71, 1.45, 0.81], [1.75, 6.0, 2.55], [4.59, 7.08, 10.29], [5.34, 7.89, 8.05], [5.75, 2.8, 0.63], [3.44, 9.86, 9.73], [6.79, 9.5, 1.92], [4.68, 1.91, 6.79], [0.33, 6.67, 7.9], [5.1, 0.53, 0.86], [0.26, 9.92, 5.39], [7.81, 8.7, 7.93], [1.76, 4.54, 8.48], [8.04, 8.0, 3.86], [8.22, 5.46, 7.94], [7.53, 0.88, 0.34], [3.9, 8.87, 6.64]], "Fe": [[0.86, 1.42, 3.98], [0.87, 8.34, 9.47], [10.47, 1.45, 7.11], [10.09, 9.64, 7.92], [0.52, 9.05, 1.56], [5.65, 5.15, 0.66], [9.61, 2.48, 2.93], [7.03, 1.48, 2.51], [0.0, 7.98, 3.73], [6.68, 10.09, 4.37], [6.02, 10.5, 6.87], [8.36, 7.78, 1.5], [10.43, 5.22, 9.64], [4.54, 8.81, 1.44], [1.31, 3.82, 3.25], [4.03, 4.19, 9.45], [7.81, 3.58, 1.66], [3.43, 4.29, 6.83], [2.48, 8.04, 0.68], [8.44, 10.29, 6.06], [5.45, 5.6, 7.48], [6.38, 8.31, 5.95], [10.02, 4.19, 7.49], [5.42, 4.0, 5.62], [3.28, 2.26, 3.19], [4.14, 6.72, 5.59], [5.57, 3.87, 2.94], [4.22, 6.32, 2.22], [1.16, 0.2, 10.33], [7.68, 3.52, 4.15], [2.25, 5.68, 0.25], [9.18, 9.61, 10.41], [5.73, 1.68, 8.97], [6.83, 6.72, 9.56], [1.41, 2.29, 1.39], [1.99, 9.91, 7.83], [3.45, 4.0, 1.54], [3.58, 4.76, 4.12], [5.67, 7.88, 3.42], [10.21, 3.29, 5.26], [1.5, 8.18, 6.34], [8.4, 5.52, 0.41], [0.1, 6.83, 0.94], [2.71, 0.06, 1.9]], "Zr": [[2.66, 1.92, 8.33], [1.31, 5.58, 5.54], [2.75, 8.18, 3.66], [7.57, 2.68, 6.68], [6.83, 5.89, 5.03], [9.08, 10.25, 3.04], [2.94, 6.85, 8.27], [8.53, 3.06, 9.56], [9.5, 5.44, 3.29], [6.24, 9.44, 9.8], [9.26, 7.44, 6.15], [3.02, 0.35, 5.23]]}}, "density": {"method": "The volume that VASP's r²SCAN gave after the learned potential's quench.", "known_error": "Against 31 measured amorphous metals it was 3% high on average, and its root-mean-square error in a change was 9%.", "g_per_cm3": 7.56}}